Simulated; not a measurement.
{"material": "amorphous Al₀.₆Be₀.₄O₁.₁₁N₀.₁₂ on 4H-SiC", "family": "amorphous insulators on GaN and silicon carbide", "design": {"channel": "4H-SiC", "host": "Al", "guest": "Be", "share": 0.4, "nitrogen": 0.1}, "what": "one cell of amorphous Al₀.₆Be₀.₄O₁.₁₁N₀.₁₂", "formula": "Al36Be24N8O66", "method": "Quenched from the melt with the learned potential PET-MAD, which also gave the vibrations, and relaxed with its cell in r²SCAN (our DFT code). The gap with vibrations is from one snapshot, so its difference from the gap at rest is noisy. A gap is at Γ. It passes over one filled level for every 20 anions, and up to as many empty ones that are spread over fewer than ten atoms. The optical permittivity is from r²SCAN in VASP.", "check_against_measurements": {"summary": "Barriers for holes were compared with 18 photoemission values from three groups, mostly of simple oxides on GaN. A change of insulator within one group's values was 0.63 eV off, against 1.03 eV for predicting no change, but among the metal oxides alone it was hardly better than predicting no change. Barriers for electrons failed the same check (1.6 eV off, no better than no change), and oxynitrides, the interface's own dipole and the other properties are unchecked.", "properties": {"barrier for holes": {"bar": "missed, with an error in a change of 0.63 eV, where 0.5 was allowed and predicting no change gives 1.03", "least_change_taken_as_resolved": "0.65 eV"}}, "failed": {"barrier for electrons": "an error in a change of 1.63 eV, against a bar of 0.50 and 1.60 for predicting no change"}}, "known_limit": "Against 12 measured cases on GaN and SiC, ten of this method's conduction edges were within about 0.8 eV, as often high as low. MgO's was about 3 eV too low, and that of an oxide of Al and Ti 1.5 eV too high. So a change in the barrier for electrons between insulators was no better than predicting none.", "caveats": ["By our own rule, a cell is partly crystallised if its cations' strongest Bragg peak is over half a perfect crystal's. Glassy ones have 0.15 to 0.4 of it, and some lie between.", "The hybrid's gaps of these glasses can miss those of real films by about 2 eV either way. Silica's is 9.9 eV against a measured 8.9 (Afanas'ev and Stesmans, 2000), and MgO's barriers on GaN are 2.3 eV for holes and 0.1 for electrons, against a measured 1.2 and 2.8 (Supardan and colleagues, 2019)."], "quench_ps": 14.4, "partly_crystallised": false, "density_g_cm3": 2.657, "optical_permittivity_zz": 2.759, "gap_ev": {"r2scan": 4.337, "hse06": 5.356, "dielectric_dependent_pbe0": 7.165, "dielectric_dependent_pbe0_with_vibrations": 6.912}, "cations": {"Al": {"anions_around": 4.306, "median_bond_angstrom": 1.803}, "Be": {"anions_around": 3.5, "median_bond_angstrom": 1.591}}, "largest_force_left_ev_angstrom": 0.026, "structure_from_learned_potential": {"lattice_angstrom": [[11.412, 0.0, 0.0], [0.0, 11.412, 0.0], [0.0, 0.0, 11.412]], "sites_fractional": [["Al", 0.0439, 0.7349, 0.6681], ["O", 0.7294, 0.9664, 0.0071], ["O", 0.7473, 0.5178, 0.9739], ["Al", 0.164, 0.5738, 0.0541], ["N", 0.5547, 0.916, 0.1841], ["O", 0.8671, 0.2022, 0.9085], ["O", 0.72, 0.5065, 0.3668], ["O", 0.4595, 0.874, 0.4007], ["Al", 0.3132, 0.4038, 0.0403], ["Al", 0.1842, 0.7, 0.2912], ["O", 0.9248, 0.8059, 0.1186], ["Al", 0.6426, 0.5949, 0.0578], ["Al", 0.0352, 0.1197, 0.1713], ["Be", 0.6277, 0.7534, 0.7161], ["O", 0.7649, 0.308, 0.4609], ["O", 0.8992, 0.7019, 0.6974], ["Be", 0.3491, 0.1062, 0.4422], ["Al", 0.6267, 0.5135, 0.8419], ["O", 0.5415, 0.5067, 0.7095], ["Be", 0.2627, 0.3144, 0.8244], ["Be", 0.9346, 0.2304, 0.0243], ["O", 0.1874, 0.1824, 0.8076], ["O", 0.3308, 0.712, 0.3403], ["Al", 0.2529, 0.5135, 0.6841], ["Al", 0.7942, 0.8331, 0.0353], ["O", 0.0942, 0.057, 0.6127], ["O", 0.5572, 0.3349, 0.346], ["Al", 0.5853, 0.7893, 0.4511], ["Be", 0.5002, 0.3726, 0.7266], ["Al", 0.8925, 0.3049, 0.3606], ["O", 0.3077, 0.2763, 0.9563], ["O", 0.0068, 0.2748, 0.2436], ["O", 0.6874, 0.1093, 0.7977], ["O", 0.5371, 0.5944, 0.9466], ["Be", 0.6613, 0.2462, 0.7823], ["Be", 0.1962, 0.8724, 0.8406], ["Al", 0.0036, 0.7536, 0.9878], ["O", 0.3687, 0.4777, 0.307], ["Be", 0.695, 0.3644, 0.3506], ["O", 0.4951, 0.7612, 0.7704], ["Be", 0.2431, 0.3137, 0.4748], ["O", 0.975, 0.1905, 0.4349], ["O", 0.5343, 0.9831, 0.6547], ["Al", 0.3979, 0.6611, 0.9149], ["Al", 0.0644, 0.5177, 0.819], ["O", 0.3664, 0.3434, 0.7331], ["Be", 0.3063, 0.3042, 0.6235], ["Be", 0.6222, 0.7951, 0.2042], ["Al", 0.7473, 0.1761, 0.1854], ["O", 0.6885, 0.7365, 0.097], ["O", 0.7232, 0.857, 0.7298], ["O", 0.0937, 0.8241, 0.3181], ["Al", 0.6834, 0.9984, 0.6851], ["Al", 0.9544, 0.1232, 0.5701], ["Al", 0.7464, 0.1071, 0.9445], ["O", 0.6662, 0.9174, 0.4378], ["Al", 0.8936, 0.291, 0.7849], ["Be", 0.3561, 0.902, 0.4807], ["Al", 0.8985, 0.4857, 0.9711], ["O", 0.7764, 0.3114, 0.2508], ["Al", 0.4923, 0.4238, 0.2389], ["O", 0.8835, 0.1311, 0.1205], ["O", 0.2962, 0.8974, 0.2161], ["Al", 0.5481, 0.2814, 0.9992], ["O", 0.3104, 0.5554, 0.9989], ["Al", 0.1691, 0.9217, 0.6005], ["O", 0.8905, 0.683, 0.4319], ["O", 0.0647, 0.8194, 0.5384], ["Al", 0.2056, 0.1566, 0.9604], ["O", 0.0813, 0.1968, 0.0429], ["O", 0.3396, 0.6139, 0.7755], ["Al", 0.5697, 0.9963, 0.3281], ["Al", 0.7905, 0.0015, 0.4135], ["O", 0.9532, 0.4385, 0.4275], ["Al", 0.8412, 0.5444, 0.4517], ["Al", 0.9741, 0.8032, 0.4176], ["O", 0.2616, 0.022, 0.0107], ["N", 0.1965, 0.3935, 0.5819], ["O", 0.8169, 0.0451, 0.5656], ["Be", 0.1039, 0.1552, 0.7107], ["O", 0.3205, 0.9294, 0.8212], ["N", 0.3431, 0.2278, 0.5097], ["O", 0.1452, 0.1176, 0.2883], ["O", 0.1082, 0.5972, 0.691], ["Al", 0.4972, 0.2506, 0.466], ["O", 0.3486, 0.5856, 0.5578], ["N", 0.641, 0.1662, 0.0606], ["O", 0.7091, 0.6439, 0.7764], ["O", 0.8713, 0.7882, 0.9094], ["O", 0.5747, 0.7128, 0.58], ["O", 0.9057, 0.9235, 0.3453], ["Be", 0.8125, 0.767, 0.7872], ["Al", 0.4286, 0.8931, 0.7162], ["O", 0.6205, 0.7187, 0.3182], ["O", 0.9314, 0.4359, 0.8222], ["Be", 0.8019, 0.6082, 0.6835], ["Be", 0.5983, 0.013, 0.0646], ["Be", 0.985, 0.8815, 0.2161], ["O", 0.0767, 0.9661, 0.1613], ["O", 0.1357, 0.8303, 0.9545], ["O", 0.7109, 0.0818, 0.305], ["Be", 0.0867, 0.223, 0.3459], ["Be", 0.4687, 0.883, 0.0695], ["O", 0.2622, 0.9898, 0.4351], ["O", 0.5655, 0.311, 0.5952], ["O", 0.3743, 0.7906, 0.0186], ["O", 0.3201, 0.8698, 0.603], ["O", 0.4809, 0.1056, 0.3942], ["O", 0.7853, 0.5117, 0.5937], ["Be", 0.3142, 0.5954, 0.423], ["O", 0.1675, 0.3344, 0.3691], ["Be", 0.0541, 0.3455, 0.1307], ["Be", 0.368, 0.9846, 0.9341], ["O", 0.1871, 0.4312, 0.8217], ["Al", 0.2323, 0.8606, 0.0747], ["Al", 0.7102, 0.3718, 0.5871], ["O", 0.1706, 0.7055, 0.1369], ["N", 0.176, 0.4283, 0.1292], ["Be", 0.6495, 0.5908, 0.2975], ["O", 0.1221, 0.8499, 0.7351], ["N", 0.5844, 0.3415, 0.8568], ["Al", 0.1007, 0.4559, 0.4695], ["O", 0.4561, 0.3619, 0.1002], ["Al", 0.221, 0.4505, 0.2792], ["N", 0.1666, 0.5685, 0.3778], ["Al", 0.1815, 0.9693, 0.2937], ["Al", 0.4574, 0.6323, 0.6621], ["O", 0.591, 0.5332, 0.1883], ["O", 0.9425, 0.3676, 0.0538], ["N", 0.0283, 0.5938, 0.9624], ["O", 0.9839, 0.2178, 0.6891], ["O", 0.7622, 0.3049, 0.7129], ["O", 0.4918, 0.983, 0.98], ["Be", 0.3854, 0.8246, 0.2929]]}, "structure_after_r2scan": {"lattice_angstrom": [[11.356, -0.109, 0.147], [-0.109, 11.24, 0.14], [0.147, 0.14, 11.537]], "sites_fractional": [["Al", 0.0467, 0.7393, 0.6682], ["O", 0.7269, 0.9669, 0.0137], ["O", 0.7445, 0.5136, 0.976], ["Al", 0.1644, 0.578, 0.0522], ["N", 0.5432, 0.9085, 0.1905], ["O", 0.8704, 0.2018, 0.9101], ["O", 0.7232, 0.5059, 0.3655], ["O", 0.4615, 0.8703, 0.4032], ["Al", 0.3141, 0.4077, 0.0387], ["Al", 0.1926, 0.7017, 0.2873], ["O", 0.9225, 0.806, 0.1173], ["Al", 0.6383, 0.5916, 0.056], ["Al", 0.0349, 0.1172, 0.1725], ["Be", 0.6272, 0.7541, 0.722], ["O", 0.7618, 0.3057, 0.4632], ["O", 0.9015, 0.7023, 0.7007], ["Be", 0.3469, 0.1024, 0.4439], ["Al", 0.6239, 0.5091, 0.8417], ["O", 0.5444, 0.5038, 0.7083], ["Be", 0.2599, 0.3181, 0.8235], ["Be", 0.9379, 0.2288, 0.0239], ["O", 0.1836, 0.1852, 0.8085], ["O", 0.3419, 0.7096, 0.3257], ["Al", 0.2522, 0.5103, 0.6805], ["Al", 0.7922, 0.8328, 0.0365], ["O", 0.0973, 0.0646, 0.6125], ["O", 0.5566, 0.3324, 0.3496], ["Al", 0.5859, 0.7846, 0.4527], ["Be", 0.4985, 0.3689, 0.7255], ["Al", 0.8912, 0.3047, 0.3615], ["O", 0.3073, 0.2815, 0.953], ["O", 0.0066, 0.2743, 0.2446], ["O", 0.6894, 0.1075, 0.8015], ["O", 0.5358, 0.5916, 0.9454], ["Be", 0.6578, 0.2439, 0.7844], ["Be", 0.1972, 0.8799, 0.8378], ["Al", 0.0014, 0.7564, 0.9853], ["O", 0.3676, 0.471, 0.3101], ["Be", 0.6946, 0.3629, 0.353], ["O", 0.4947, 0.7649, 0.78], ["Be", 0.2396, 0.308, 0.4769], ["O", 0.9701, 0.1866, 0.4348], ["O", 0.5412, 0.9879, 0.654], ["Al", 0.4029, 0.6688, 0.9033], ["Al", 0.0641, 0.5226, 0.8191], ["O", 0.3623, 0.3476, 0.7286], ["Be", 0.3043, 0.3032, 0.6223], ["Be", 0.6168, 0.7889, 0.2067], ["Al", 0.7488, 0.1788, 0.1849], ["O", 0.6832, 0.7344, 0.0986], ["O", 0.7251, 0.8571, 0.7339], ["O", 0.0961, 0.8212, 0.3181], ["Al", 0.689, 0.0001, 0.6864], ["Al", 0.9546, 0.1234, 0.5732], ["Al", 0.7452, 0.1079, 0.9457], ["O", 0.6695, 0.9136, 0.4357], ["Al", 0.8919, 0.2939, 0.785], ["Be", 0.3558, 0.8954, 0.479], ["Al", 0.8965, 0.4854, 0.972], ["O", 0.7777, 0.3124, 0.2536], ["Al", 0.4901, 0.4168, 0.2408], ["O", 0.8847, 0.1295, 0.123], ["O", 0.2971, 0.8996, 0.2131], ["Al", 0.5436, 0.278, 0.0018], ["O", 0.3092, 0.5602, 0.9908], ["Al", 0.1736, 0.9297, 0.5966], ["O", 0.8897, 0.6877, 0.4345], ["O", 0.0653, 0.8279, 0.5391], ["Al", 0.2056, 0.1579, 0.9585], ["O", 0.0829, 0.1977, 0.044], ["O", 0.3416, 0.612, 0.7673], ["Al", 0.5697, 0.9932, 0.3322], ["Al", 0.7929, 0.004, 0.413], ["O", 0.9531, 0.4388, 0.4271], ["Al", 0.8415, 0.5456, 0.4503], ["Al", 0.9775, 0.8082, 0.4202], ["O", 0.2637, 0.0242, 0.0085], ["N", 0.194, 0.3898, 0.5813], ["O", 0.8157, 0.0431, 0.5672], ["Be", 0.1032, 0.1619, 0.71], ["O", 0.3242, 0.9375, 0.8189], ["N", 0.3401, 0.2226, 0.5132], ["O", 0.1418, 0.1141, 0.2891], ["O", 0.1108, 0.6003, 0.6884], ["Al", 0.4972, 0.2458, 0.4718], ["O", 0.3556, 0.5814, 0.5495], ["N", 0.6422, 0.1683, 0.0641], ["O", 0.7091, 0.6415, 0.777], ["O", 0.8685, 0.7887, 0.9105], ["O", 0.5752, 0.7165, 0.5871], ["O", 0.9105, 0.9284, 0.3441], ["Be", 0.8121, 0.7651, 0.7897], ["Al", 0.4313, 0.8968, 0.7148], ["O", 0.6193, 0.7135, 0.3217], ["O", 0.9286, 0.4403, 0.8234], ["Be", 0.8027, 0.608, 0.6828], ["Be", 0.5959, 0.0149, 0.0698], ["Be", 0.9846, 0.8789, 0.2131], ["O", 0.0811, 0.9637, 0.1579], ["O", 0.1338, 0.8371, 0.9523], ["O", 0.7108, 0.0808, 0.3041], ["Be", 0.0834, 0.2202, 0.3457], ["Be", 0.4646, 0.8831, 0.0693], ["O", 0.2593, 0.9839, 0.4358], ["O", 0.5633, 0.3057, 0.599], ["O", 0.3718, 0.7959, 0.0125], ["O", 0.3241, 0.8732, 0.6044], ["O", 0.48, 0.1025, 0.3978], ["O", 0.7837, 0.5135, 0.5919], ["Be", 0.322, 0.5907, 0.414], ["O", 0.1652, 0.3303, 0.3727], ["Be", 0.054, 0.3462, 0.1306], ["Be", 0.3717, 0.9842, 0.9336], ["O", 0.1823, 0.4317, 0.8191], ["Al", 0.2275, 0.8663, 0.074], ["Al", 0.7085, 0.3707, 0.5887], ["O", 0.1697, 0.7081, 0.1357], ["N", 0.1768, 0.4304, 0.1305], ["Be", 0.6501, 0.5868, 0.2957], ["O", 0.1256, 0.8547, 0.7335], ["N", 0.5784, 0.337, 0.8576], ["Al", 0.1005, 0.4552, 0.4711], ["O", 0.4523, 0.3588, 0.1029], ["Al", 0.2196, 0.4489, 0.2793], ["N", 0.17, 0.5683, 0.3762], ["Al", 0.1828, 0.9662, 0.2928], ["Al", 0.4584, 0.6253, 0.6564], ["O", 0.5909, 0.5292, 0.19], ["O", 0.9437, 0.3669, 0.0539], ["N", 0.0288, 0.5959, 0.9621], ["O", 0.9805, 0.2191, 0.6892], ["O", 0.7605, 0.3079, 0.7154], ["O", 0.4932, 0.9898, 0.9847], ["Be", 0.4007, 0.831, 0.2808]]}, "run_times": ["r²SCAN and HSE06 on the channel's crystal in our DFT code (8 atoms): 8 s on 16 vCPUs (Intel Xeon).", "melt, quench and vibrations of the glass with PET-MAD, 6 runs (134 atoms): 3,129 to 3,821 s each on 4 vCPUs (AMD EPYC).", "r²SCAN relaxation of the glass in our DFT code, 6 runs (134 atoms): 123 to 584 s each on 16 vCPUs (Intel Xeon).", "levels of the glass in our DFT code, once with HSE06 and twice with dielectric-dependent PBE0, 6 runs (134 atoms): 179 to 458 s each on 16 vCPUs (Intel Xeon).", "melt and quench of the insulator on the channel with PET-MAD, 10 runs (307 atoms): 661 to 3,464 s each on 16 vCPUs (AMD EPYC, Intel Xeon).", "r²SCAN relaxation of the stack in our DFT code, 10 runs (403 atoms): 183 to 529 s each on 16 vCPUs (Intel Xeon)."]}